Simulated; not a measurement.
{"material": "an amorphous solid of 14.7% Na₂O, 16.2% K₂O, 18.4% BaO, 50.7% P₂O₅ by moles", "nominal_atomic_percent": {"Ba": 3.79, "K": 6.71, "Na": 6.08, "O": 62.49, "P": 20.92}, "how_its_cells_were_made": "The learned potential PET-MAD-S 1.6 cooled 6 melts of about 101 atoms (starting temperature 2500 to 2800 K) at 55 to 62 K/ps, with its pressure corrected to DFT's, to 45% of their starting temperature, and then to 300 K in a few ps. VASP, in r²SCAN+rVV10 without spin, then relaxed each glass's atoms and volume at 0 K. Springs kept the hot anions from pairing. So fast a quench leaves more disorder than a real glass has, and the composition may really crystallise or unmix.", "cell": "Number 5 of 6. One cell's values scatter about the glass's.", "atoms_in_the_cell": {"Ba": 4, "K": 7, "Na": 6, "O": 63, "P": 21}, "structure": {"method": "A learned potential's quench, last relaxed in r²SCAN+rVV10 by our DFT code.", "cubic_cell_side_angstrom": 11.433, "positions_angstrom": {"Ba": [[4.48, 10.63, 2.24], [3.86, 6.79, 6.38], [10.29, 6.85, 11.06], [4.93, 3.2, 9.5]], "K": [[10.42, 11.1, 7.87], [0.35, 2.43, 1.99], [4.66, 10.08, 9.85], [8.37, 1.97, 5.1], [4.73, 3.61, 3.31], [3.27, 0.2, 7.14], [10.19, 6.13, 6.46]], "Na": [[10.97, 9.03, 3.16], [6.25, 6.35, 0.18], [1.59, 4.51, 7.95], [2.37, 4.95, 1.18], [7.4, 7.46, 3.68], [1.11, 10.44, 11.25]], "O": [[5.57, 4.47, 6.11], [0.2, 3.4, 4.84], [0.68, 6.8, 8.16], [6.81, 11.3, 3.41], [4.13, 0.87, 11.2], [6.66, 5.25, 9.63], [1.41, 10.45, 2.98], [1.17, 9.21, 7.45], [8.96, 1.09, 10.84], [0.99, 1.17, 4.22], [7.45, 3.25, 2.82], [10.89, 0.15, 0.76], [9.31, 10.71, 3.87], [11.35, 4.46, 10.41], [7.68, 5.6, 5.11], [11.34, 2.06, 9.62], [1.82, 5.14, 5.77], [8.04, 9.41, 2.15], [3.03, 1.49, 1.98], [2.35, 2.62, 9.07], [2.89, 7.44, 2.22], [0.28, 8.79, 9.73], [3.57, 3.29, 0.28], [10.78, 3.91, 7.97], [8.99, 10.11, 11.4], [2.65, 8.11, 9.04], [0.76, 8.21, 1.14], [1.48, 0.19, 9.25], [4.44, 6.45, 3.96], [2.4, 6.87, 11.22], [7.78, 4.49, 7.43], [4.76, 9.26, 6.93], [9.18, 3.29, 9.81], [9.17, 3.07, 0.92], [0.05, 5.37, 1.57], [1.09, 10.57, 5.52], [8.06, 0.96, 7.56], [3.24, 11.41, 4.5], [10.71, 1.45, 6.05], [6.87, 8.87, 5.51], [5.4, 8.02, 2.25], [0.08, 5.67, 4.09], [6.98, 10.07, 7.88], [6.13, 11.3, 6.18], [6.64, 6.45, 7.35], [2.07, 4.24, 3.36], [3.28, 5.65, 9.17], [8.54, 0.4, 1.73], [8.0, 5.28, 1.25], [8.79, 6.44, 8.81], [2.11, 8.27, 5.27], [2.97, 9.27, 0.45], [1.75, 2.17, 6.42], [11.0, 8.56, 5.58], [5.67, 0.8, 8.48], [9.65, 4.42, 2.97], [7.02, 2.71, 11.01], [6.46, 10.16, 0.3], [4.58, 5.71, 1.56], [1.71, 1.63, 11.3], [4.72, 7.47, 10.27], [9.85, 6.97, 2.76], [7.85, 7.94, 0.11]], "P": [[10.64, 5.71, 2.75], [0.56, 2.0, 5.57], [1.23, 4.61, 4.52], [9.45, 0.07, 0.51], [8.38, 4.09, 2.04], [10.76, 3.55, 9.4], [4.46, 6.87, 2.52], [3.25, 1.83, 0.53], [0.96, 9.0, 5.85], [8.14, 10.82, 2.99], [1.79, 11.22, 4.19], [7.65, 9.33, 0.58], [2.23, 8.06, 0.94], [6.77, 0.25, 7.64], [7.53, 5.71, 8.52], [6.86, 5.19, 6.28], [6.13, 9.67, 6.5], [1.08, 8.15, 8.64], [1.46, 1.61, 9.72], [3.38, 6.94, 9.93], [8.47, 2.61, 11.02]]}}, "density": {"method": "The volume that VASP's r²SCAN+rVV10 gave after the learned potential's quench.", "known_error": "It was 4% from the measured density (root mean square) in 45 oxide glasses and dense films.", "g_per_cm3": 2.91}, "thermal_conductivity": {"method": "Calculated by the harmonic theory of Allen and Feldman, in r²SCAN+rVV10 without spin, by our plane-wave PAW DFT code. That relaxed the cell's atoms again at its volume, to 0.003 eV/Å, and found its force constants by perturbation theory, at 500 eV and Γ. They were interpolated to 4×4×4 wavevectors, with the long-ranged forces of the Born charges. A mode's diffusivity sums its couplings to the others by the heat flux, and we gave that sum's delta function a Gaussian's standard deviation of 1.2 meV, which is four spacings of the lower half of the modes. The modes have Bose–Einstein statistics, and the structure is frozen at every temperature. Anharmonicity, the long free paths of sound waves, any electrons' heat and a film's interfaces are left out.", "known_error": "It usually reads low, and it failed its check on films. For about 55 bulk oxide glasses at room temperature, it gave a median 0.8 of the measured value, and 0.65 to 1.1 for eight in ten. About a quarter of those were measured as diffusivities, which we multiplied by our own heat capacities. For 19 oxide and nitride films the median was 0.8 too, but that range was 0.5 to 1.6, and it predicted the changes between one laboratory's films no better than assuming none. In–Zn and In–Ga–Zn oxides read 0.45 to 0.75, and no oxide of Hf or Zr could be checked. Other temperatures are nearly unchecked, and the cold values can be much lower still, as Si₃N₄'s was at 100 K.", "cautions": ["Some of these results are doubtful; see the notes after them."], "at_300_k_w_per_m_k": 0.389, "along_x_y_and_z_at_300_k_w_per_m_k": [0.352, 0.399, 0.418], "by_temperature_w_per_m_k": {"100 K": 0.283, "150 K": 0.328, "200 K": 0.355, "250 K": 0.375, "300 K": 0.389, "400 K": 0.411, "500 K": 0.426, "600 K": 0.436}, "notes_on_the_results": {"cautions": ["In this cell, some interpolated modes away from Γ are imaginary, and are left out."]}}, "dielectric_response": {"method": "Perturbation theory in r²SCAN+rVV10 by our DFT code, on a shifted 2×2×2 mesh, with the ions' part from the harmonic modes at Γ. One soft mode can dominate that part in a cell.", "known_error": "These weren't themselves checked against measurements. In 356 oxide cells both constants were a median 2% above those of a method in VASP, whose static constant erred by about 25% against measured oxides. That one was 1.6 to 1.8 times too high for five of nine films with much La or Zr, and only 0.4 to 0.6 of the four highest measured constants, those of Nb₂O₅, SrTa₂O₆, LaLuO₃ and a bismuth borate.", "electronic_dielectric_constant": 2.34, "static_dielectric_constant": 6.7, "mean_born_charges_e": {"Ba": 2.65, "K": 1.21, "Na": 1.12, "O": -1.47, "P": 3.18}}, "run_times": ["r²SCAN+rVV10 relaxation, perturbation theory with a field and Allen–Feldman sums in our DFT code (101 atoms): 539 s on 16 vCPUs (AMD EPYC)."]}